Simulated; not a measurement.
{"formula": "Cu2HgGeSe3S", "space_group": "Cm", "property": "quasiparticle band gap", "method": {"name": "G₀W₀ from HSE06 with the DFT code's correction for the incomplete basis, without phonons or spin–orbit coupling", "program": "The DFT code, with the basis correction from", "known_error": "In our tests on 40 compounds of Cu, G₀W₀ from HSE06 with the basis correction and the self-energy's diagonal alone missed 27 measured band gaps by 0.2 eV on average (by 5% in the median) and by 0.9 at worst, and was too wide in 20 and too narrow in 7. It lay from 0.15 eV above to 0.96 eV above the 13 measured optical gaps, which excitons can lower, and differed from them by 14% in the median. Spin–orbit coupling was included in 1 of those tests."}, "notes": ["Spin–orbit coupling on Hg can narrow the gap by tenths of an eV or more where its p or d states form a band edge, above all a degenerate one.", "The remaining notes are on the crystal's structure and ground state.", "r²SCAN puts Cu's and Ag's filled d levels too high, so such a compound's gap is typically 0.6 to 1.1 eV too narrow, and can close."], "values": {"band_gap_eV": 0.8, "gap_type": "direct", "valence_top_at": "Γ", "conduction_bottom_at": "Γ", "least_direct_gap_eV": 0.8, "numerical_error_eV": 0.25, "quasiparticle_weight_at_valence_top": 0.73, "quasiparticle_weight_at_conduction_bottom": 0.77, "gap_between_the_same_states_in_HSE06_eV": 0.62, "gap_between_the_same_states_with_bare_exchange_eV": 6.8, "band_gap_with_spin_orbit_eV": null}, "structure": {"cell": {"a": 8.075, "b": 8.102, "c": 6.767, "beta": 126.16}, "sites": [["Cu", "4b", 0, 0.2353, 0], ["Hg", "2a", 0.4936, 0, 0.4832], ["Ge", "2a", 0.9997, 0, 0.481], ["Se", "2a", 0.631, 0, 0.2065], ["Se", "4b", 0.1321, 0.2291, 0.7593], ["S", "2a", 0.0923, 0, 0.2219]], "relaxed_in": "r²SCAN", "starting_structure": "a calculated one from the Open Quantum Materials Database"}, "ground_state": {"method": "r²SCAN", "program": "dft", "energy_above_hull_meV_per_atom": 11, "band_gap_eV": 0.0, "band_gap_with_spin_orbit_eV": 0.0, "magnetic_order": "none"}, "notes_on_the_results": {"notes": ["On 72 k-points, with the screening and the empty bands cut off at 100 eV, G₀W₀'s gap is an unconverged 0.48 eV between the final edge states. Extrapolating the mesh, from 32 and 72 points, changes that by +0.06 eV. The DFT code's own correction for the incomplete basis, taken from two further runs on that finer mesh, one without it and one with it and with the program's own choice of bands and screening cutoff, changes it by +0.26 eV. The numerical error is about ±0.25 eV, mostly from the basis. The basis's share of that error isn't measured for this crystal, but is taken as 40% of the correction, and at least 0.25 eV.", "The compact d levels of Cu converge very slowly with the basis in GW, so where they form a band edge, the gap rests on the DFT code's correction for that basis, and may be off by a few tenths of an eV.", "The gap with spin–orbit coupling isn't given. The coupling's effect is taken from r²SCAN's band edges, and without a hybrid the crystal has hardly any gap.", "As is usual, this G₀W₀ takes only the self-energy's diagonal, and linearises the quasiparticle equation. The weights Z are from the runs without the basis correction.", "The DFT code gives the quasiparticle levels and their correction for the basis, and our own scripts extrapolate them in k-points and interpolate them onto a denser mesh of k-points."]}, "run_times": {"this_property": ["G₀W₀@HSE06 quasiparticle energies with their ground state (8 atoms, 32 k-points, 469 bands, 100 eV screening cutoff): 39 s on 16 vCPUs (AMD EPYC).", "G₀W₀@HSE06 quasiparticle energies with their ground state (8 atoms, 72 k-points, 469 bands, 100 eV screening cutoff): 44 s on 60 vCPUs (AMD EPYC).", "r²SCAN single point with band energies (8 atoms, 245 k-points, bands at 30 k-points): 22 s on 4 vCPUs (Intel Xeon 6975P-C).", "G₀W₀@HSE06 quasiparticle energies without the basis correction, with their ground state (8 atoms, 72 k-points, 469 bands, 100 eV screening cutoff): 3.4 min on 4 vCPUs (Intel Xeon).", "G₀W₀@HSE06 quasiparticle energies with the basis correction, with their ground state (8 atoms, 72 k-points, 311 bands, 100 eV screening cutoff): 3.8 min on 4 vCPUs (Intel Xeon).", "Together these used 84 vCPU-minutes."]}}